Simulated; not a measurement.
{"formula": "Mg2Pb", "space_group": "Fm-3m", "property": "Seebeck coefficient against doping and temperature", "of": {"carriers": "holes"}, "method": {"name": "Boltzmann equation at a constant relaxation time, on HSE06's bands with spin–orbit coupling", "program": "The DFT code and BoltzTraP2 26.3.1", "known_error": "In our tests on five undoped semimetals at 300 K, it had the wrong sign in two, and missed the measured coefficients by 8 to 79 μV/K, while it gave another, Fe₂VAl, a false gap of about 1 eV. In later tests with the DFT code on ScAs and WSi₂, whose bands overlap by over 1 eV, it had the right signs, and missed their small coefficients by up to 7 μV/K. Our only test on a doped crystal whose bands overlap by over 0.1 eV in r²SCAN was Cu₃SbSe₄, which is really a semiconductor, and there it missed measured coefficients by up to 370 μV/K. Our tests had bands that were fitted to HSE06's levels at fewer k-points."}, "notes": ["Each mass is that of one parabolic band with as many holes and the same conductivity or Seebeck coefficient. Those are of the holes alone, and count the undoped crystal's own among them.", "While one sign of carrier conducts, the coefficient depends on how the relaxation time changes with energy, and not on its length. The second set of values has scattering in proportion to the density of states, which in doped crystals missed measurements by more, nearly always falling short, and sometimes had the wrong sign. Among undoped semimetals it had the measured sign in CoSi, NbP, NbAs, TaAs and ScAs, but on r²SCAN's bands not in Fe₂VAl.", "Doping only moves the Fermi level in the static crystal's bands, which is crude at 10²¹ per cm³. Phonon drag and polarons are left out, and whether the crystal can be so doped or so heated isn't calculated.", "The remaining notes are on the crystal's structure and ground state.", "Without spin–orbit coupling, the gap in r²SCAN of a compound of Pb, Bi or Po can be far wider than the real one, as it is in PbTe and Bi₂Te₃.", "With spin–orbit coupling a gap in r²SCAN is usually too narrow, so it needn't be nearer the real one than the gap without."], "caution": "Some of these results are doubtful; see the notes after them.", "structure": {"cell": {"a": 6.83}, "sites": [["Mg", "8c", 0.25, 0.25, 0.25], ["Pb", "4a", 0, 0, 0]], "relaxed_in": "r²SCAN", "starting_structure": "a measured one from the Crystallography Open Database"}, "values": {"net_doping_per_cm3": [1e+18, 1e+19, 1e+20, 1e+21], "seebeck_coefficient_microvolt_per_K": {"300 K": [-45, -43, -14, 19], "600 K": [-66, -63, -29, 38], "900 K": [-77, -74, -44, 56]}, "seebeck_coefficient_with_scattering_by_density_of_states_microvolt_per_K": {"300 K": [21, 24, 44, 3], "600 K": [28, 30, 41, 7], "900 K": [22, 23, 31, 11]}, "conductivity_over_relaxation_time_1e18_per_ohm_m_s": {"300 K": [22, 22, 19, 70], "600 K": [27, 27, 24, 70], "900 K": [34, 34, 32, 70]}, "undoped_seebeck_coefficient_microvolt_per_K": {"300 K": -45, "600 K": -66, "900 K": -77}, "undoped_seebeck_coefficient_with_scattering_by_density_of_states_microvolt_per_K": {"300 K": 21, "600 K": 28, "900 K": 22}, "undoped_conductivity_over_relaxation_time_1e18_per_ohm_m_s": {"300 K": 22, "600 K": 27, "900 K": 34}, "undoped_carriers_of_each_sign_per_cm3": {"300 K": 1.1e+20, "600 K": 1.3e+20, "900 K": 1.7e+20}, "fermi_level_below_the_valence_band_top_eV": {"300 K": [0.22, 0.22, 0.26, 0.7], "600 K": [0.24, 0.24, 0.28, 0.7], "900 K": [0.26, 0.26, 0.3, 0.68]}, "conductivity_mass_in_electron_masses": {"300 K": [0.27, 0.27, 0.28, 0.4], "600 K": [0.29, 0.29, 0.3, 0.4], "900 K": [0.31, 0.31, 0.31, 0.41]}, "seebeck_mass_in_electron_masses": {"300 K": [0.37, 0.37, 0.39, 0.63], "600 K": [0.39, 0.39, 0.41, 0.64], "900 K": [0.42, 0.42, 0.44, 0.65]}, "highest_power_factor_over_relaxation_time_1e10_W_per_m_K2_s": {"300 K": 2.5, "600 K": 10, "900 K": 22}, "doping_at_that_power_factor_per_cm3": {"300 K": 1e+21, "600 K": 1e+21, "900 K": 1e+21}, "seebeck_coefficient_at_that_power_factor_microvolt_per_K": {"300 K": 19, "600 K": 38, "900 K": 56}, "overlap_of_these_bands_eV": 0.31}, "ground_state": {"method": "r²SCAN", "program": "dft", "energy_above_hull_meV_per_atom": 0, "magnetic_order": "none"}, "notes_on_the_results": {"notes": ["Those differ slightly, which adds to the error of any difference between the runs, and can by itself fail a check.", "HSE06's levels were calculated at every k-point. A rough fit to them, from r²SCAN's bands, served only to choose the first of those k-points.", "The bands have an overlap of 0.31 eV, against an overlap of 0.20 eV in r²SCAN with spin–orbit coupling. A narrow gap or an overlap can change much with the method, and these results with it.", "Within 0.3 eV of their top, the valence bands have maxima at Γ (one valley, shared by 2 bands).", "The sums count the calculated bands' states within 1.2 eV of the band edges, with BoltzTraP2's limit on the Fermi function's argument (fd._FD_XMAX) set to 60. For the second set, our script finds the mean squared velocity at each energy in bins of 0.005 meV, on up to eight randomly shifted k-meshes.", "BoltzTraP2 interpolated the bands from 569 k-points that symmetry leaves distinct, and misses further points near the edges by about 1 meV. As a check, the sums were repeated with those further points in the interpolation, and on a coarser mesh of the interpolated bands, each time with other random shifts. That changes the given tables of Seebeck coefficients and conductivities by 1% or less, with a coefficient's size taken as at least 86 μV/K and at most 500.", "The undoped crystal's own electrons and holes change the coefficient by 10 μV/K or more up to 10²⁰ per cm³ at 300 K, up to 10²⁰ at 600 K and up to 10²⁰ at 900 K, and the second set's often at heavier doping and lower temperature too. Those values, of which some even have their sign reversed, hang on the overlap, and on giving electrons and holes the same relaxation time.", "The undoped values hang on the overlap, and the coefficient above all on the assumption that electrons and holes have the same relaxation time. At 300, 600 and 900 K the two sets disagree even in its sign, so the bands alone don't settle it.", "The highest power factor is sought among the dopings of 10¹⁷ to 10²¹ per cm³ that give the coefficient the carriers' own sign, and leave the Fermi level within 0.5 eV of the overlap. At 300, 600 and 900 K it is still rising at one of those limits. At 300, 600 and 900 K its coefficient is under 100 μV/K in size, so the carriers' own conduction of heat would leave a poor thermoelectric.", "The remaining notes are on the crystal's structure and ground state.", "Spin–orbit coupling takes the ground state's density of states at the Fermi level from 0.00 to 0.05 per eV per atom."]}, "run_times": {"this_property": ["r²SCAN+SOC single point with band energies, 5 runs (3 atoms, 6×6×6 k-mesh): from 7 s (bands at 29 k-points) to 16 s (bands at 116 k-points) on 4 vCPUs, summing to 48 s.", "r²SCAN+SOC single point with band energies, 2 runs (3 atoms, 6×6×6 k-mesh): 6 s (bands at 197 k-points) and 6 s (bands at 246 k-points) on 16 vCPUs (AMD EPYC).", "Gaussian-process model of a hybrid's correction to the bands, 4 runs: 2 to 3 s each on 4 vCPUs (AMD EPYC), summing to 9 s.", "HSE06+SOC single point with band energies, 3 runs (3 atoms, 5×5×5 k-mesh, light settings): from 21 s to 25 s (both of those: bands at 20 k-points) on 16 vCPUs (AMD EPYC), summing to 70 s.", "HSE06+SOC single point with band energies, 4 runs (3 atoms, 5×5×5 k-mesh, light settings): from 76 s (bands at 10 k-points) to 23 min (bands at 203 k-points) on 16 vCPUs (Intel Xeon), summing to 61 min.", "BoltzTraP2, band interpolation and Boltzmann transport, 3 runs (3 atoms, 4 bands): from 36 s (609 irreducible k-points) to 64 s (569 irreducible k-points) on 4 vCPUs (AMD EPYC), summing to 2.3 min.", "BoltzTraP2, band interpolation and search for valleys (3 atoms, 4 bands, 569 irreducible k-points): 40 s on 4 vCPUs (AMD EPYC).", "Together these used 17 vCPU-hours."]}}